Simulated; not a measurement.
{"formula": "Hf5ZrN5", "space_group": "C2/m", "property": "orbital make-up of the electronic states", "method": {"name": "r²SCAN, with Löwdin's projections of the states", "program": "our DFT code", "known_error": "In our tests on 61 crystals, our DFT code and VASP agreed within 0.05 eV on a centre and 1 point on a share nine times in ten, but another choice of orbitals often changes a share by 10 to 60% of itself, and typically moves a centre by 0.1 eV, or by 0.3 for an early metal's d and 0.7 for a metal's p."}, "notes": ["Our DFT code projects the states on free atoms' orbitals, made orthogonal by Löwdin's method, and our own script averages over energy, so counts and shares are approximate.", "A shell's centre is the mean energy of the middle 80% of its filled states, over all its element's atoms, and its marks are the means around their 10% and 90% points. Its count includes its share of the bonds, so a formally empty shell has one too.", "What a shell has below the lowest energy that is counted, as in the 2s bands of N, O and F, is left out, so its count can be short.", "Energies are from the Fermi level, and states are counted down to −12 eV. A shell may have gaps between its marks, so its centre is a mean and needn't be a level. Weight in a distant band can pull a mark far out, and the centre too.", "Densities of states are of both spins, and are converged to about 5%, except beside narrow peaks and in dips. Those at the Fermi level are averaged over about 0.1 eV, so beside a steep edge they take in its tail.", "The rest of the states lies in shells that aren't named, such as most elements' outer s, or in no orbital, as between the atoms. Most metals' empty p shells aren't projected on, so their neighbours' counts and shares take in part of that weight.", "These states are calculated without spin–orbit coupling, which would split Hf 5d."], "values": {"filled_shells": {"Hf 5d": {"electrons_per_atom": 2.6, "centre_eV": -3.67, "lower_mark_eV": -6.9, "upper_mark_eV": -0.5}, "Zr 4d": {"electrons_per_atom": 2.5, "centre_eV": -4.41, "lower_mark_eV": -7.2, "upper_mark_eV": -0.7}, "N 2p": {"electrons_per_atom": 4.1, "centre_eV": -5.64, "lower_mark_eV": -7.2, "upper_mark_eV": -4.0}}, "states_at_the_fermi_level_per_eV_per_atom": 0.3, "mean_states_per_eV_per_atom_in_ranges_from_the_fermi_level": {"−1.5 to 0 eV": 0.3, "−0.3 to 0 eV": 0.33, "0 to 0.3 eV": 0.35, "0 to 1.5 eV": 0.35}, "shares_at_the_fermi_level_percent": {"Hf 5d": 68, "N 2p": 14, "Zr 4d": 13, "the rest": 6}, "states_at_the_fermi_level_per_eV_per_atom_of_its_element": {"Hf 5d": 0.45, "Zr 4d": 0.44, "N 2p": 0.091}}, "structure": {"cell": {"a": 10.1, "b": 4.577, "c": 6.377, "beta": 108.61}, "sites": [["Hf", "2a", 0, 0, 0], ["Hf", "4i", 0.3309, 0, 0.168], ["Hf", "4i", 0.3316, 0, 0.6646], ["Zr", "2c", 0, 0, 0.5], ["N", "2d", 0, 0.5, 0.5], ["N", "4i", 0.1686, 0, 0.8357], ["N", "4i", 0.1712, 0, 0.3354]], "relaxed_in": "r²SCAN", "starting_structure": "a calculated one from the Alexandria database"}, "ground_state": {"method": "r²SCAN", "program": "our DFT code", "energy_above_hull_meV_per_atom": 49, "magnetic_order": "none"}, "notes_on_the_results": {"notes": ["Within 1.5 eV of the Fermi level the density of states, per eV and atom and averaged over about 0.1 eV, is highest (0.42) at the upper end of that range. Within 1.5 eV of the Fermi level it is lowest (0.23) at the lower end of that range."]}, "run_times": {"this_property": ["Our DFT code, r²SCAN single point with density of states (11 atoms, 486 k-points, 2,816-point k-mesh for the density of states): 60 s on 16 vCPUs (AMD EPYC)."]}}